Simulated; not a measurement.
{"formula": "Tl2AgUS4", "space_group": "P2/m", "property": "effective masses", "method": {"name": "r²SCAN+rVV10 without spin–orbit coupling or phonons, as the bare bands' conductivity masses, averaged over each edge's carriers at 300 K", "program": "The DFT code and BoltzTraP2 26.3.1", "known_error": "Our tests don't cover masses that fail their checks, or that are from a gap under 0.1 eV."}, "notes": ["In reality an actinide's 5f bands are much changed by spin–orbit coupling and by correlation, which are left out, so the figures for any edge that is made of them are only a rough guide.", "The remaining notes are on the crystal's structure and ground state.", "A partly filled 5f shell has several states in r²SCAN, and a calculation can end in one that is up to 0.1 eV per atom above the lowest, with another gap and another ranking of the magnetic orders.", "The ground state's moments on uranium are the spins alone, without the orbital moments that spin–orbit coupling brings. The real moments on uranium, and their order, may be quite different, or they may vanish.", "r²SCAN puts the filled 5f levels of uranium too high and the empty ones too low, so the real gap may be much wider than r²SCAN's.", "r²SCAN+rVV10 can choose the wrong magnetic order, or give one to a crystal that really has none."], "caution": "Some of these results are doubtful; see the notes after them.", "values": {"electron_mass_mₑ": null, "hole_mass_mₑ": null}, "structure": {"cell": {"a": 6.39, "b": 4.068, "c": 7.823, "beta": 107.14}, "sites": [["Tl", "1a", 0, 0, 0], ["Tl", "1e", 0.5, 0.5, 0], ["Ag", "1f", 0, 0.5, 0.5], ["U", "1g", 0.5, 0, 0.5], ["S", "2m", 0.2576, 0, 0.7058], ["S", "2n", 0.2743, 0.5, 0.302]], "relaxed_in": "r²SCAN+rVV10", "starting_structure": "a calculated one from the Alexandria database"}, "ground_state": {"method": "r²SCAN+rVV10", "program": "dft", "energy_above_hull_meV_per_atom": 18, "magnetic_order": "ferromagnetic", "kind_of_order_is_decided_in_this_method": false}, "notes_on_the_results": {"notes": ["Carrier masses, by BoltzTraP2 on the DFT code's bands in r²SCAN+rVV10 without spin–orbit coupling, whose gap is 0.05 eV. They are averaged over the carriers in all of a band edge's valleys at 300 K, with one relaxation time. Below, k is in the reciprocal axes of the conventional cell. The figures in these notes are only a guide, and aren't given as values.", "Electrons, whose edge lies at the zone-boundary point k = (0.5, 0.5, −0.5): 1.27 mₑ at 19° from [10−1], 2.84 along b and 3.95 at 7° from [101], with a harmonic mean of 2.15. Their density-of-states mass, that of one band with both spins which would hold as many carriers as all their valleys do, is 1.82 mₑ. At the edge's own wavevector, the next band of its spin lies 0.08 eV higher. Among the states within 0.1 eV of the edge, that vertical distance falls to zero. The other spin's edge lies about 0.55 eV higher.", "Holes, whose edge lies at Γ: 0.24 mₑ at 15° from [10−1], 0.57 along b and 1.00 at 3° from [101], with a harmonic mean of 0.44. Their band comes within 0.02 eV of that edge at the zone-boundary point k = (0.5, 0.5, −0.5), where the gap counts as direct. Their density-of-states mass, that of one band with both spins which would hold as many carriers as all their valleys do, is 0.46 mₑ. At the edge's own wavevector, the next band of its spin lies 0.64 eV lower. Among the states within 0.1 eV of the edge, that vertical distance falls to about 0.53 eV. The other spin's edge lies about 0.08 eV lower.", "With a gap under 0.1 eV the masses are unsure, since a slight error in the levels could close it, or change a light mass greatly.", "The remaining notes are on the crystal's structure and ground state.", "The magnetic order is undecided, since the states that were compared may fill their orbitals differently."]}, "run_times": {"this_property": ["r²SCAN+rVV10 single point with band energies, 5 runs (8 atoms, 480 k-points, spin-polarised): from 30 s (bands at 320 k-points) to 61 s (bands at 266 k-points) on 16 vCPUs (Intel Xeon), summing to 3.7 min.", "BoltzTraP2, band interpolation and Boltzmann transport (8 atoms, 6 bands, 606 irreducible k-points): 7 s on 4 vCPUs (AMD EPYC).", "Together these used 59 vCPU-minutes."]}}